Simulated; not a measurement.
{"formula": "PbBiVO5", "space_group": "P-1", "property": "refractive index and optical absorption", "method": {"name": "r²SCAN by independent particles, moved to HSE06's gap, without excitons, local fields, phonons or spin–orbit coupling", "program": "dft", "known_error": "In our tests on 54 crystals with direct gaps over 1.2 eV, it missed the refractive index measured below the gap by 3% on average, while Abbe numbers were about a quarter too high, and absorption near the edge was often only half the measured."}, "notes": ["If p, d or f levels of Pb and Bi form a band edge, spin–orbit coupling mixes them, which can brighten a weak or forbidden transition, though not one that parity forbids, and can shrink the spread between polarisations.", "The onsets share the error of HSE06's gap. In our tests on 25 oxides of early transition metals to which it gave 2 to 4 eV, HSE06 missed the measured gap, mostly an edge of absorption, by 0.4 eV on average, and was usually too wide.", "Coordinates of k are in the reciprocal axes of the conventional cell.", "The remaining notes are on the crystal's structure and ground state.", "With spin–orbit coupling a gap in r²SCAN is usually too narrow, so it needn't be nearer the real one than the gap without."], "caution": "Some of these results are doubtful; see the notes after them.", "structure": {"cell": {"a": 5.877, "b": 7.129, "c": 7.181, "alpha": 105.46, "beta": 111.28, "gamma": 99.47}, "sites": [["Pb", "2i", 0.1669, 0.1127, 0.3206], ["Bi", "2i", 0.4087, 0.7442, 0.9654], ["V", "2i", 0.1766, 0.6543, 0.3661], ["O", "2i", 0.0423, 0.4007, 0.2025], ["O", "2i", 0.0551, 0.2327, 0.6383], ["O", "2i", 0.2588, -0.0057, 0.9587], ["O", "2i", 0.3652, 0.6764, 0.622], ["O", "2i", 0.3717, 0.792, 0.2889]], "relaxed_in": "r²SCAN", "starting_structure": "a calculated one from the Materials Project"}, "values": {"refractive_index_at_long_wavelengths": 2.19, "electronic_permittivity": 4.81, "refractive_index_at_589_nm": 2.27, "refractive_index_at_589_nm_by_polarisation": {"at 29° from c": 2.23, "at 46° from b": 2.27, "at 47° from b": 2.31}, "birefringence_at_long_wavelengths": 0.064, "birefringence_at_589_nm": 0.076, "abbe_number": 21, "onset_of_direct_absorption_at_1_per_μm_eV": 4.1, "onset_above_band_gap_eV": 0.1, "onset_of_direct_absorption_at_10_per_μm_eV": 4.28, "direct_absorption_at_589_nm_per_μm": 0, "efficiency_of_an_ideal_solar_cell_0.5_μm_thick_by_direct_absorption_percent": 0.0}, "ground_state": {"method": "r²SCAN", "program": "dft", "energy_above_hull_meV_per_atom": 0, "magnetic_order": "none"}, "notes_on_the_results": {"notes": ["Every transition is moved up by 0.91 eV, which makes the least direct gap 4.06 eV, as in HSE06. The band gap in HSE06 is 4.00 eV, and without phonons nothing is absorbed between the two.", "The transition across r²SCAN's least direct gap, at the zone-boundary point k = (0, 0.5, −0.5), is weak: its Kane energy 2|p|²/m is 0.17 eV, as a mean over polarisations. The first transition at that point whose mean Kane energy is 1 eV or more lies 0.56 eV higher.", "Some polarisation reaches 1 per μm at 4.06 eV, and at 4.28 eV all of them do, a spread of 0.22 eV. The first polarisation lies at 42° from a and the last at 30° from c, 88° apart.", "Up to 11 eV, the mean ε₂, smoothed, has peaks of 3.4 at 4.7 eV and 8.5 at 7.7 eV.", "Spin–orbit coupling, which is left out, narrows the least direct gap by 0.15 eV, and may move the onsets by as much.", "The remaining notes are on the crystal's structure and ground state.", "Without spin–orbit coupling, a wide gap in r²SCAN of an oxide of Bi is typically within about 10% of the measured edge of absorption."]}, "run_times": {"this_property": ["HSE06 single point with band energies (16 atoms, 36 k-points, bands at 10 k-points): 33 s on 16 vCPUs (AMD EPYC).", "r²SCAN single point with independent-particle optics, 2 runs (16 atoms, 80 k-points): 13 s (1 k-point for the optics, 37 empty bands) and 3.7 min (64 empty bands) on 16 vCPUs (AMD EPYC).", "Together these used 71 vCPU-minutes."]}}